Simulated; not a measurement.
{"formula": "Y3Ge5", "space_group": "Fdd2", "property": "phonon-limited electrical resistivity", "method": {"name": "Harmonic phonons and their coupling to the electrons by linear response in r²SCAN, without spin–orbit coupling, and then the Boltzmann equation, whose result our own script scales to the converged plasma energy", "program": "dft", "known_error": "In our tests it gave 0.35 to 1.6 times the measured resistivities of 37 compounds, and typically 0.85 times."}, "notes": ["The mesh of phonons stands for a supercell 11 Å wide. The electrons' smearing of 0.4 eV, with which the phonons were calculated, can hide a weak charge-density wave. For the sums over the Fermi surface, the phonons and their coupling were interpolated onto a much denser mesh.", "The resistivity that is given without an axis is the inverse of the conductivity's mean over directions, the mean free path is a mean too, and the plasma energy a root mean square.", "In our tests on 20 superconductors, λ in r²SCAN was typically 1.5 times the value inferred from experiment."], "caution": "Some of these results are doubtful; see the notes after them.", "values": {"resistivity_300K_microohm_cm": 120, "resistivity_by_axis_300K_microohm_cm": {"a": 160, "b": 68, "c": 280}, "resistivity_rise_300K_percent_per_K": 0.35, "resistivity_77K_microohm_cm": 23, "resistivity_of_8nm_wire_along_best_of_three_axes_300K_microohm_cm": 84, "current_weighted_mean_free_path_300K_nm": 3.1, "drude_lifetime_300K_fs": 5.7, "electronic_thermal_conductivity_by_wiedemann_franz_300K_W_per_m_K": 6.0, "plasma_energy_eV": 2.6, "plasma_energy_by_axis_eV": {"a": 2.3, "b": 3.6, "c": 1.7}, "root_mean_square_fermi_speed_1e6_m_per_s": 0.38, "states_of_both_spins_at_fermi_level_per_eV_per_atom": 0.4, "electron_phonon_coupling_lambda": 0.83, "transport_electron_phonon_coupling": 0.79, "phonon_energy_below_which_half_of_the_transport_coupling_lies_meV": 11, "phonon_energy_below_which_half_of_the_resistivity_at_77K_lies_meV": 8.3}, "structure": {"cell": {"a": 5.77, "b": 17.351, "c": 13.749}, "sites": [["Y", "8a", 0, 0, 0], ["Y", "16b", 0.0115, 0.1674, 0.5075], ["Ge", "8a", 0, 0, 0.4439], ["Ge", "16b", -0.0021, 0.1627, 0.0865], ["Ge", "16b", 0.0573, 0.1846, 0.9057]], "relaxed_in": "r²SCAN", "starting_structure": "a calculated one from the Materials Project"}, "ground_state": {"method": "r²SCAN", "program": "dft", "energy_above_hull_meV_per_atom": 0, "magnetic_order": "none"}, "notes_on_the_results": {"notes": ["The density of states is averaged over much less than 0.1 eV, and a mean over that range differs from it.", "In μΩ cm, the resistivity is 1207 times the transport coupling, λ_tr, over the square of the plasma energy in eV, times 0.97 for how fully 300 K excites the phonons, and times 0.93 for the rest: the current favours the states that scatter least, and the bands change within kT of the Fermi level. The rise with temperature and the value at 77 K are by Ziman's formula, which at 77 K lay 10 to 80% above the full Boltzmann equation in our tests.", "The wire is a square one along b, the best of three directions at right angles, whose walls scatter every electron diffusely. Wires in other directions may differ: in our two tests on cubic metals, they gave up to 7% more in NiAl, and about twice as much in ReO₃.", "The mean free path isn't scaled to the converged plasma energy, and its convergence with the mesh for the Fermi surface wasn't checked. With an eighth of the points on the mesh for the Fermi surface, the resistivity comes out 9% lower, and changes by up to 10% along single directions, and the wire's differs by 19%. That is usually mostly the coarser mesh's own error, and no error bar. The full mesh's density of states is within 3% of the converged one. The phonons' own mesh wasn't refined. The phonons were calculated directly at none of the wavevectors that would double the primitive cell, so an instability there could be missed.", "The remaining notes are on the crystal's structure and ground state.", "Learned potentials relaxed some other structures of this formula and put them higher, and DFT didn't calculate them, so one may still be lower."]}, "run_times": {"this_property": ["r²SCAN single point (16 atoms, 24 k-points): 21 s on 4 vCPUs (Intel Xeon).", "r²SCAN single point (16 atoms, 324 k-points): 22 s on 16 vCPUs (AMD EPYC).", "r²SCAN relaxation (16 atoms, 160 k-points, 2 steps): 17 s on 16 vCPUs (AMD EPYC).", "r²SCAN DFPT electron–phonon coupling with its ground state, Boltzmann resistivity and Eliashberg equations (16 atoms, 81 k-points, 3-point q-mesh, 1,536-point fine k- and q-mesh): 4.2 h on 60 vCPUs (Intel Xeon).", "Together these used 254 vCPU-hours."]}}